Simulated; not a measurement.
{"formula": "MoCrB3", "space_group": "Cmcm", "property": "altermagnetism and spin splitting", "method": {"name": "r²SCAN", "program": "dft", "known_error": "Its classing of a given order agreed with a second analysis for all 137 antiferromagnets in our tests, so it is as sure as the calculated order and structure."}, "notes": ["In the calculated order, spins are opposed in half of the Cr–Cr pairs at 2.78 Å and in all at 3.00 Å. The real crystal's pattern can be another.", "The remaining notes are on the crystal's structure and ground state.", "r²SCAN puts the magnetic metals Cr, Fe and Co too low in energy beside many of their compounds, so one that has been made can seem unstable, most of all where that element is among its competing phases.", "A non-collinear magnetic order, of which none was calculated, may be lower.", "r²SCAN can give a metal moments that are too large, or that the real one lacks, and can choose the wrong order."], "structure": {"cell": {"a": 3.159, "b": 18.318, "c": 3}, "sites": [["Mo", "4c", 0, 0.0742, 0.25], ["Cr", "4c", 0, 0.7971, 0.25], ["B", "4c", 0, 0.3759, 0.25], ["B", "4c", 0, 0.4756, 0.25], ["B", "4c", 0, 0.6773, 0.25]], "relaxed_in": "r²SCAN", "starting_structure": "a calculated one from the Alexandria database"}, "values": {"is_altermagnet": false, "largest_spin_moment_within_a_sphere_μB": 1.47}, "ground_state": {"method": "r²SCAN", "program": "dft", "energy_above_hull_meV_per_atom": 63, "magnetic_order": "antiferromagnetic"}, "notes_on_the_results": {"notes": ["It isn't an altermagnet, since a translation takes one spin's atoms to the other's, which makes the two spins' bands the same at every k-point. None of the orders that were searched is one."]}}